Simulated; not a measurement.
{"formula": "SrS3", "space_group": "P-42_1m", "property": "elastic stiffness", "method": {"name": "r²SCAN, from the stresses under strains of about 1% with the atoms relaxed, at 0 K", "program": "dft", "known_error": "In our tests of r²SCAN on semiconductors and insulators without moments, the bulk modulus was typically 6% from the measured one (167 crystals), and the shear modulus 4%, mostly too high (57)."}, "notes": ["The constants are the independent ones, in Voigt's notation, with x along a and y in the plane of a and b.", "The first three moduli are a polycrystal's, as Hill's means of Reuss's and Voigt's bounds, and they give the sound speeds and the Debye temperature. The hydrostatic bulk modulus is a single crystal's, in the limit of zero pressure. The minimum conductivity is Cahill's estimate of what vibrations alone would carry in the same solid fully disordered, at high temperature, and isn't the crystal's.", "An elastically stable crystal can still have unstable vibrations.", "The remaining notes are on the crystal's structure and ground state.", "The gap in r²SCAN is typically 20 to 30% too narrow, by our tests."], "caution": "The crystal's structure or ground state is in some doubt; see the notes after the results.", "structure": {"cell": {"a": 6.752, "c": 3.961}, "sites": [["Sr", "2a", 0, 0, 0], ["S", "2c", 0, 0.5, 0.1936], ["S", "4e", 0.1846, 0.6846, 0.4734]], "relaxed_in": "r²SCAN", "starting_structure": "a calculated one from the Materials Cloud three-dimensional crystals database, as copied in the data set Massive Atomic Diversity"}, "values": {"bulk_modulus_GPa": 42.7, "shear_modulus_GPa": 25.6, "young_modulus_GPa": 64.0, "poisson_ratio": 0.25, "elastically_stable": true, "elastic_constants_GPa": {"C11": 75.0, "C12": 44.3, "C13": 18.8, "C33": 74.1, "C44": 22.4, "C66": 44.3}, "density_g_per_cm3": 3.38, "hydrostatic_bulk_modulus_GPa": 42.3, "bulk_modulus_bounds_GPa": [42.3, 43.1], "shear_modulus_bounds_GPa": [23.9, 27.3], "universal_anisotropy_index": 0.72, "bulk_over_shear_modulus": 1.67, "young_moduli_along_x_y_z_GPa": [48.0, 48.0, 68.2], "linear_compressibilities_along_x_y_z_per_TPa": [6.8, 6.8, 10.0], "longitudinal_sound_speed_km_per_s": 4.77, "transverse_sound_speed_km_per_s": 2.75, "mean_sound_speed_km_per_s": 3.06, "debye_temperature_K": 322, "minimum_lattice_thermal_conductivity_W_per_m_K": 0.72}, "ground_state": {"method": "r²SCAN", "program": "dft", "energy_above_hull_meV_per_atom": 40, "magnetic_order": "none"}, "notes_on_the_results": {"notes": ["The remaining notes are on the crystal's structure and ground state.", "Another structure of this formula, one from the Materials Project in space group Aea2, lies 7 meV per atom below the crystal."]}, "run_times": {"this_property": ["r²SCAN relaxation in a fixed cell for the elastic constants, 5 runs (8 atoms, 90 k-points): from 7 s (1 step) to 17 s (5 steps) on 4 vCPUs (AMD EPYC), summing to 72 s."]}}